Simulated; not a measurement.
{"formula": "LiDySn", "space_group": "P6_3mc", "property": "orbital make-up of the electronic states", "method": {"name": "r²SCAN, with Löwdin's projections of the states", "program": "our DFT code", "known_error": "In our tests on 61 crystals, our DFT code and VASP agreed within 0.05 eV on a centre and 1 point on a share nine times in ten, but another choice of orbitals often changes a share by 10 to 60% of itself, and typically moves a centre by 0.1 eV, or by 0.3 for an early metal's d and 0.7 for a metal's p."}, "notes": ["Our DFT code projects the states on free atoms' orbitals, made orthogonal by Löwdin's method, and our own script averages over energy, so counts and shares are approximate.", "A shell's centre is the mean energy of the middle 80% of its filled states, over all its element's atoms, and its marks are the means around their 10% and 90% points. Its count includes its share of the bonds, so a formally empty shell has one too.", "Energies are from the Fermi level, and states are counted down to −17 eV. A shell may have gaps between its marks, so its centre is a mean and needn't be a level. Weight in a distant band can pull a mark far out, and the centre too.", "Densities of states are of both spins, and are converged to about 5%, except beside narrow peaks and in dips. Those at the Fermi level are averaged over about 0.1 eV, so beside a steep edge they take in its tail.", "The rest of the states lies in shells that aren't named, such as most elements' outer s, or in no orbital, as between the atoms. Most metals' empty p shells aren't projected on, so their neighbours' counts and shares take in part of that weight.", "The d shell of Dy is wide enough to take in part of the neighbours' states, so its weight in the filled states and at the Fermi level can be too high.", "These states are calculated without spin–orbit coupling, which would split Sn 5p.", "The remaining notes are on the crystal's structure and ground state.", "Dy is calculated as trivalent, with its 4f electrons held in the core, so their moment and levels are left out. Its PAW file is pslibrary's, regenerated with an added f projector that was set by agreement with VASP.", "The ground state's values with spin–orbit coupling are our DFT code's without it, plus the changes that VASP finds in r²SCAN, since our DFT code can't add it with our PAW files that hold 4f electrons in the core."], "caution": "The crystal's structure or ground state is in some doubt; see the notes after the results.", "structure": {"cell": {"a": 9.315, "c": 7.349}, "sites": [["Li", "2b", "1/3", "2/3", 0], ["Li", "6c", 0.1668, 0.8332, 0.3818], ["Dy", "2a", 0, 0, 0.1729], ["Dy", "6c", 0.4883, 0.5117, 0.679], ["Sn", "2b", "1/3", "2/3", 0.4135], ["Sn", "6c", 0.1667, 0.8333, 0.9429]], "relaxed_in": "r²SCAN", "starting_structure": "a calculated one from the Materials Project"}, "values": {"filled_shells": {"Dy 5d": {"electrons_per_atom": 2.0, "centre_eV": -1.84, "lower_mark_eV": -5.9, "upper_mark_eV": -0.5}, "Sn 5s": {"electrons_per_atom": 1.4, "centre_eV": -7.26, "lower_mark_eV": -7.9, "upper_mark_eV": -5.8}, "Sn 5p": {"electrons_per_atom": 3.5, "centre_eV": -1.81, "lower_mark_eV": -3.3, "upper_mark_eV": -0.8}}, "states_at_the_fermi_level_per_eV_per_atom": 0.18, "mean_states_per_eV_per_atom_in_ranges_from_the_fermi_level": {"−1.5 to 0 eV": 0.59, "−0.3 to 0 eV": 0.16, "0 to 0.3 eV": 0.2, "0 to 1.5 eV": 0.36}, "shares_at_the_fermi_level_percent": {"Dy 5d": 77, "Sn 5p": 16, "the rest": 7}, "states_at_the_fermi_level_per_eV_per_atom_of_its_element": {"Dy 5d": 0.41, "Sn 5s": 0.002, "Sn 5p": 0.082}}, "ground_state": {"method": "r²SCAN", "program": "our DFT code", "energy_above_hull_meV_per_atom": 0, "magnetic_order_without_4f_moments": "none"}, "notes_on_the_results": {"notes": ["Within 1.5 eV of the Fermi level the density of states, per eV and atom and averaged over about 0.1 eV, is highest (1.09) at −1.35 eV. It stays above half of that from −1.93 to −0.73 eV, which reaches beyond those 1.5 eV. Within 1.5 eV of the Fermi level it is lowest (0.15) at −0.10 eV.", "The remaining notes are on the crystal's structure and ground state.", "The ground state's bands, in r²SCAN, touch or overlap only slightly, and that functional can close a real gap."]}, "run_times": {"this_property": ["Our DFT code, r²SCAN single point with density of states (24 atoms, 5×5×5 k-mesh, 576-point k-mesh for the density of states): 88 s on 16 vCPUs (AMD EPYC)."]}}